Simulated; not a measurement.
{"formula": "Tl3Sm2DyS6", "space_group": "C2/m", "property": "relaxed structure and formation energy", "method": {"name": "r²SCAN+rVV10", "program": "our DFT code"}, "notes": ["A learned potential took the relaxation's first steps, and DFT finished it. No distortion of lower symmetry was looked for, except any that an order of spins or orbitals brings, so the crystal may be unstable against one.", "The values with spin–orbit coupling rest on a further run, with no atom moved. All the others leave it out. In our tests on six compounds, our DFT code and VASP differed by 0.01 eV per atom on average in the coupling's effect on the formation energy.", "The hull is built from a list of measured and predicted phases of these elements, in the same method. Most of those were relaxed by a learned potential and then loosely by DFT, which in a few left the potential's cell as it was.", "A label such as Tl1 counts that element's sites, in the structure's order.", "Our list of phases has no other structure of this formula, so none was compared.", "Sm and Dy are calculated as trivalent, with their 4f electrons held in the core, so those moments and levels are left out. Their PAW files are pslibrary's, regenerated with an added f projector that was set by agreement with VASP.", "Holding 4f in the core leaves false steps in formation energy from one lanthanide to the next. The energy above the hull mostly cancels these steps. A frozen 4f shell overstates the lanthanides' contraction. In our r²SCAN tests against measured cells, insulators' volumes were typically 2% too large with Pr or Nd and 1 to 2% too small with Dy to Tm, against 0.5% too large with Y, La or Lu. Sm's empty 4f level may really lie below the conduction band, and narrow the gap.", "The gap in r²SCAN+rVV10 is typically 20 to 30% too narrow, by our tests.", "Its values with spin–orbit coupling are our DFT code's without it, plus the changes that VASP finds in r²SCAN, since our DFT code can't add it with our PAW files that hold 4f electrons in the core."], "values": {"formation_energy_eV_per_atom": -1.717, "energy_above_hull_meV_per_atom": 1, "band_gap_eV": 1.8, "gap_is_direct": false, "least_direct_gap_eV": 2.26, "density_g_per_cm3": 6.64, "volume_Å3_per_atom": 26.44, "magnetic_order_without_4f_moments": "none", "formation_energy_with_spin_orbit_eV_per_atom": -1.681, "band_gap_with_spin_orbit_eV": 1.79, "least_direct_gap_with_spin_orbit_eV": 2.06, "dimensions_of_bonding": 3, "is_polar": false, "nearest_neighbours_Å": {"Dy–S": 2.75, "Sm–S": 2.8, "Tl–S": 3.21}, "neighbours": {"Tl1": "6 S (4 at 3.21 and 2 at 3.24 Å) [TlS₆ octahedron, angles 77 to 103°]", "Tl2": "6 S (4 at 3.21 and 2 at 3.24 Å) [TlS₆ octahedron, angles 77 to 102°]", "Sm": "6 S (4 at 2.80 and 2 at 2.81 Å) [SmS₆ octahedron, angles 85 to 94°]", "Dy": "6 S at 2.75 Å [DyS₆ octahedron]", "S1": "1 Dy at 2.75 Å, 2 Sm at 2.81 Å and 3 Tl (2 at 3.21 and 1 at 3.24 Å)", "S2": "1 Dy at 2.75 Å, 2 Sm at 2.80 Å and 3 Tl (2 at 3.21 and 1 at 3.24 Å)"}, "lowest_mixture_of_other_formulas": [{"formula": "TlSmS2", "space_group": "R-3m", "share_of_atoms": 0.667, "formation_energy_eV_per_atom": -1.707, "structure_is_from": "the Materials Project"}, {"formula": "TlDyS2", "space_group": "R-3m", "share_of_atoms": 0.333, "formation_energy_eV_per_atom": -1.739, "structure_is_from": "the Materials Project"}], "energy_above_that_mixture_meV_per_atom": 1}, "structure": {"cell": {"a": 7.014, "b": 12.148, "c": 7.805, "beta": 107.43}, "sites": [["Tl", "2a", 0, 0, 0], ["Tl", "4g", 0, 0.3325, 0], ["Sm", "4h", 0, 0.1667, 0.5], ["Dy", "2d", 0, 0.5, 0.5], ["S", "4i", 0.2405, 0, 0.7039], ["S", "8j", 0.2314, 0.3363, 0.7025]], "relaxed_in": "r²SCAN+rVV10", "before_relaxation": {"source": "a calculated one from the Alexandria database", "space_group": "C2/m", "cell": {"a": 7.093, "b": 12.284, "c": 7.874, "beta": 107.47}, "sites": [["Tl", "2a", 0, 0, 0], ["Tl", "4g", 0, 0.3327, 0], ["Sm", "4h", 0, 0.1667, 0.5], ["Dy", "2d", 0, 0.5, 0.5], ["S", "4i", 0.2394, 0, 0.7014], ["S", "8j", 0.2306, 0.3362, 0.7001]]}}, "notes_on_the_results": {"notes": ["Through its 6 S, each Tl shares edges with 6 Tl, 4 Sm and 2 Dy, and corners with 4 Sm and 2 Dy. Through its 6 S, Sm shares edges with 6 Tl, 3 Sm and 3 Dy, and corners with 6 Tl. Through its 6 S, Dy shares edges with 6 Tl and 6 Sm, and corners with 6 Tl.", "The formation energy is relative to hcp Tl, rhombohedral Sm, hcp Dy (taken without spin, though weak 5d moments would lower that metal by about 20 meV per atom in r²SCAN with 4f frozen) and orthorhombic S₈.", "No moments survive from a start with parallel spins.", "The band gap is indirect, from the zone-boundary point k = (0, 0, 0.5) to the zone-boundary point k = (0.5, 0.5, −0.5). The least direct gap lies at the zone-boundary point k = (0, 0, 0.5). Here k is in the reciprocal axes of the conventional cell.", "In VASP's r²SCAN, the gap with spin–orbit coupling is 1.84 eV, against 1.86 eV without it."], "on_the_method": {"known_error": "On compounds with a large volume per atom in our tests, it missed measured formation enthalpies by 0.06 eV per atom and volumes by 1.7% on average. Its competing phases and elements may have used any of our builds. Put on one zero, their energies agreed within 0.13 meV per atom in nine of ten, but about one magnetic run in fifty ended in another state."}}, "run_times": {"relaxation_and_ground_state": ["The learned potential PET-OMat, first guess at the structure, which DFT may not use (12 atoms): 10 s on 4 vCPUs (AMD EPYC).", "Our DFT code, r²SCAN+rVV10 single point (12 atoms, 30 k-points, spin-polarised): 19 s on 4 vCPUs (Intel Xeon).", "Our DFT code, r²SCAN+rVV10 relaxation, 2 runs (12 atoms): 12 s (30 k-points, 5 steps) and 13 s (135 k-points, 3 steps) on 16 vCPUs (Intel Xeon).", "Our DFT code, r²SCAN+rVV10 single point with band energies (12 atoms, 30 k-points, bands at 77 k-points): 6 s on 16 vCPUs (AMD EPYC).", "Our DFT code, r²SCAN+rVV10 single point with band energies (12 atoms, 30 k-points, bands at 29 k-points): 17 s on 4 vCPUs (Intel Xeon)."]}}